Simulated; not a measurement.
{"formula": "SrMo2O5(SeO3)2", "space_group": "P-1", "property": "quasiparticle band gap", "method": {"name": "G₀W₀ from r²SCAN, without phonons or spin–orbit coupling, but for the values that name the coupling", "program": "dft", "known_error": "In our tests on 47 oxides of early transition metals, G₀W₀ from r²SCAN was nearly always too wide: by 0.3 eV on average against ten band gaps, and by 1.2 against 37 edges of absorption. With Ti, V or Cr that is probably partly because our basis is incomplete."}, "notes": ["For the gap with spin–orbit coupling, each band edge is moved as the coupling moves it in r²SCAN.", "Excitons absorb light below this gap: by some tens of meV in a covalent semiconductor, by up to several tenths of an eV in an oxide, and by 1 to 4 eV where molecular ions or separate groups, such as NO₂⁻ or VO₄³⁻, hold them.", "The DFT code gives the quasiparticle levels, and our own scripts extrapolate them in plane waves and k-points and interpolate them onto a denser mesh of k-points.", "Coordinates of k are in the reciprocal axes of the conventional cell."], "structure": {"cell": {"a": 7.782, "b": 8.14, "c": 8.801, "alpha": 83.16, "beta": 65.33, "gamma": 66.4}, "sites": [["Sr", "2i", 0.0748, 0.2241, 0.4748], ["Mo", "2i", 0.2232, 0.9664, 0.0503], ["Mo", "2i", 0.2301, 0.3736, 0.8031], ["Se", "2i", 0.256, 0.5508, 0.1455], ["Se", "2i", 0.2687, 0.7699, 0.6843], ["O", "2i", 0.0984, 0.5217, 0.0647], ["O", "2i", 0.1063, 0.9027, 0.8713], ["O", "2i", 0.1199, 0.7809, 0.1948], ["O", "2i", 0.14, 0.6293, 0.7153], ["O", "2i", 0.1703, 0.4846, 0.3384], ["O", "2i", 0.1864, 0.8967, 0.5476], ["O", "2i", 0.2335, 0.1691, 0.9248], ["O", "2i", 0.2598, 0.0296, 0.2091], ["O", "2i", 0.2769, 0.2803, 0.6176], ["O", "2i", 0.4506, 0.802, 0.9293], ["O", "2i", 0.4537, 0.3881, 0.7779]], "relaxed_in": "r²SCAN+rVV10", "starting_structure": "a measured one from the Crystallography Open Database"}, "values": {"band_gap_eV": 4.61, "gap_type": "indirect", "valence_top_at": "near k = (0.3, −0.1, 0.15)", "conduction_bottom_at": "zone-boundary point k = (0, 0.5, −0.5)", "least_direct_gap_eV": 4.7, "least_direct_gap_at": "near k = (0.2, −0.36, 0.06)", "numerical_error_eV": 0.06, "quasiparticle_weight_at_valence_top": 0.76, "quasiparticle_weight_at_conduction_bottom": 0.77, "gap_between_the_same_states_in_r²SCAN_eV": 2.77, "gap_between_the_same_states_with_bare_exchange_eV": 12.1, "band_gap_with_spin_orbit_eV": 4.61, "least_direct_gap_with_spin_orbit_eV": 4.69}, "ground_state": {"method": "r²SCAN+rVV10", "program": "dft", "energy_above_hull_meV_per_atom": 0, "band_gap_eV": 2.75, "magnetic_order": "none"}, "notes_on_the_results": {"notes": ["G₀W₀ starts from r²SCAN without rVV10, whose gap on this structure is 2.76 eV.", "On 12 k-points, with the screening and the empty bands cut off at 100 eV, G₀W₀'s gap is an unconverged 4.50 eV. Extrapolating the mesh, from 6 and 12 points, changes that by −0.02 eV. Extrapolating the basis, by runs with harder PAW files and cutoffs of up to 260 eV on a coarser mesh, and by a remainder that is fitted to higher cutoffs in small cells, changes it by +0.14 eV. An edge lies between the mesh's points, where the correction is interpolated. The numerical error is about ±0.06 eV, mostly from the basis.", "Spin–orbit coupling changes r²SCAN's gap by under 0.02 eV."]}, "run_times": {"this_property": ["G₀W₀@r²SCAN quasiparticle energies with their ground state, 2 runs (32 atoms): 22 s (1 k-point, 2,367 bands, 165 eV screening cutoff) and 28 s (6 k-points, 1,188 bands, 100 eV screening cutoff) on 16 vCPUs.", "G₀W₀@r²SCAN quasiparticle energies with their ground state, 2 runs (32 atoms): 61 s (12 k-points, 1,188 bands, 100 eV screening cutoff) and 93 s (1 k-point, 4,548 bands, 260 eV screening cutoff) on 60 vCPUs (Intel Xeon).", "G₀W₀@r²SCAN quasiparticle energies with their ground state, 2 runs (32 atoms, 1 k-point): 41 s (1,188 bands, 100 eV screening cutoff) and 64 s (1,268 bands, 105 eV screening cutoff) on 4 vCPUs (Intel Xeon).", "r²SCAN+rVV10 single point with band energies, 2 runs (32 atoms, 3×3×3 k-mesh): 5 s (bands at 7 k-points) and 8 s (bands at 3 k-points) on 16 vCPUs (AMD EPYC).", "r²SCAN single point, 2 runs (32 atoms): 8 s (3×3×3 k-mesh) and 26 s (100 k-points) on 16 vCPUs (AMD EPYC).", "r²SCAN single point with band energies, 3 runs (32 atoms, 3×3×3 k-mesh): from 10 s (bands at 15 k-points) to 25 s (bands at 121 k-points) on 16 vCPUs (AMD EPYC), summing to 53 s.", "r²SCAN+SOC single point with band energies (32 atoms, 3×3×3 k-mesh, with a search for the band edges over many further k-points): 74 s on 16 vCPUs (Intel Xeon).", "r²SCAN single point with band energies (32 atoms, 3×3×3 k-mesh, bands at 3 k-points): 19 s on 16 vCPUs (Intel Xeon).", "Together these used 3.8 vCPU-hours."]}}